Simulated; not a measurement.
{"film": "amorphous In–Zn oxide (In:Zn = 2:1)", "defect": "one added H", "method": "Plane-wave PAW DFT in VASP 6.6.1, with the potentials In_d, Ga_d_GW, Zn, O and H, at 450 eV, in a periodic amorphous cell of about 72 metal atoms, made self-consistent at the one k-point (¼, ¼, ¼). Each run begins with a rough one in PBEsol, which in a charged cell gives a BRMIX warning, as it starts from neutral atoms. Every run is a single point at a structure that r²SCAN relaxed in our DFT code, in a cell that a learned potential had quenched. A defect's structure is a minimum from a search about one site. It needn't be the lowest there, nor its charge the stable one. The cell has one defect for about 100 O, and a uniform background cancels any charge. Its O are matched to the perfect film's by the least movement, which also names any vacant site, and a distance from the defect is from the nearest of that site and its H. r²SCAN and LAK are meta-GGAs, and HSE06 is a screened hybrid. A shift is a core electron's binding energy, as XPS sees it, less its element's mean in the perfect cell. An initial-state shift has no hole, and is that of the depth of r²SCAN's 1s level, for the metals too. A shift with the hole comes from the cost in total energy of taking an electron from one atom's O 1s, In 3d, Ga 2p or Zn 2p shell and out of the cell, while the valence electrons relax, without spin, and the atoms and the other core electrons are held. That cost less the 1s level's depth is set against its mean over eight O, or two atoms of that metal, drawn at random from the perfect cell, and the difference is added to the initial-state shift. A defect's cell is aligned with the perfect one on the levels of the half of the atoms that lie furthest from the defect. The atoms described are any hydroxyl's O, the nearest metal to any H on metal and, where electrons are trapped, the nearby metal or pair of metals whose spheres gain most s electrons in r²SCAN. Beside an H, those must also match the metals that hold the electrons in our DFT code. If that leaves no O or no metal, the most changed one is added, which is that within 4 Å whose 1s level the defect moves most, up or down. In, Ga and Zn count as bonded to O within 2.65, 2.35 and 2.5 Å, and to H within 2.45, 2.2 and 2.25, and H to O within 1.3.", "film's_making": "The film is modelled by 8 cubic, periodic and stoichiometric cells of 168 atoms, with no surface and no hydrogen of their own. A learned potential cooled each from a melt, at 30 K/ps from 1,900 to 700 K, at no pressure. Most compositions were cooled more slowly, but those like this one then tend to crystallise. r²SCAN relaxed the cells to zero pressure, though a cube keeps a shear stress of about 1 GPa, and aged them: it put a vacancy (neutral, and +2) or a proton at each O, or a hydride beside each metal atom, relaxed, undid that and relaxed again, and kept any form that was over 0.04 eV lower with no O–O or metal–metal bond. A wider search can still find lower ones. A sputtered or ALD film isn't made so, and its structure may differ.", "known_errors": "An initial-state shift can have the wrong sign beside a defect: in our first 450 or so defects, r²SCAN's hole added 0.4 to 1.0 eV at a hydroxyl, and took 0.3 to 1.0 eV from a metal with trapped electrons, 0.2 ± 0.1 from a hydride's metal and 0.1 ± 0.2 from an O beside a vacancy. Beside a charged defect that was alone, with no free carriers, the shifts would be roughly 0.2 eV higher for each positive charge and lower for each negative one, which can be 100% of them, and that isn't added. The few drawn atoms leave the zero of the shifts with a hole unsure by about 0.04 eV, or 8% of a shift of 0.5 eV. In five defects' cells, a cutoff of 600 eV or four k-points moved r²SCAN's shifts by at most 0.01 eV, or 2% of their mean size. Between gases, such shifts were within about 5% of those of PySCF with all electrons, though each metal had only two or three gases. No larger cell was tried, and no second code has repeated a film.", "lab_check": "Against hydroxyls' measured O 1s shifts in eight crystalline hydroxides and oxyhydroxides, r²SCAN's were 14% (0.16 eV) off on average, mostly too small, which passes our bar of 25%. LAK's and HSE06's were 12% off. In amorphous InGaZnO₄, ZnGa₂O₄ and ZnAl₂O₄, seven separations of O 1s from a metal's line, less the same in that metal's own oxide, were 92% (0.23 eV) off in r²SCAN, which misses that bar, though the sources themselves scatter by 0.1 to 0.3 eV. The shifts of metal–metal bonds in GaSe and InSe had the right sign and were 33% too small, but are too few for a test. No shift at a vacancy or a hydride was checked.", "series": "XPS shifts: added H atoms in amorphous In–Zn oxide (In:Zn = 2:1)", "cell": {"name": "cell 5, site 96", "atoms_with_no_defect": "In48 Zn24 O96", "side_Å": 12.98, "film's_density_g/cm³": 6.48}, "charge": "−1", "hydrogen_is": "a hydroxyl", "atoms_within_4_Å_of_the_defect_or_described_below,_by_their_numbers_in_this_cell,_xyz_in_Å": "H 168: 0.00 0.00 0.00; O 96: -0.20 0.03 0.97; O 99: 0.32 0.14 -1.64; In 32: -0.72 2.33 0.08; In 43: 1.73 -1.07 1.76; In 20: -2.36 -0.64 1.24; In 10: 1.76 -1.51 -1.48; O 130: 0.95 -2.57 0.26; Zn 57: -1.14 -1.08 -2.31; O 116: -2.06 -1.81 -0.72; O 106: 2.93 -0.53 0.05; O 167: -2.69 1.25 0.36; Zn 56: -0.90 -3.09 0.29; O 100: 1.74 0.88 2.81; In 18: 1.39 1.49 -2.88; O 77: -1.56 -2.39 2.17; In 24: -0.29 0.96 3.46; Zn 49: 1.94 3.18 -0.03; O 157: 0.46 -2.42 -2.82; O 144: -1.83 2.70 -1.90; O 111: 0.52 -1.19 3.55; O 114: -2.27 0.63 3.03; O 78: -2.60 0.21 -2.86", "about_this_form": ["This form is a minimum in r²SCAN, but not in HSE06. Relaxing it in HSE06 in our DFT code led to another structure, with a move of 0.5 Å and a formation energy about 0.1 eV lower. All values here, HSE06's included, are at r²SCAN's structure.", "A wider search in r²SCAN has since found a lower form at this site and charge.", "In r²SCAN this form's highest filled level lies over the conduction edge or within 0.3 eV of it, so in a larger cell the band may take its electrons.", "Its H is bonded as at charge +1, and metals nearby trap the two further electrons. Except in Ga-rich films with no In, such forms nearly always lie over their site's form at +1 in HSE06, even with the Fermi level at the conduction edge."], "atoms": [{"line": "O 1s of atom 96", "is": "a hydroxyl's O", "neighbours_(and_how_many_O_each_metal_has)": "In at 2.28 Å (6 O), In at 2.36 Å (6 O), In at 2.53 Å (4 O); H at 0.995 Å", "from_the_defect_Å": 0.99, "in_the_perfect_film": "In at 2.11 Å (5 O), In at 2.22 Å (6 O), In at 2.26 Å (6 O), In at 2.26 Å (6 O)", "moved_from_there_Å": 0.35, "initial-state_shift_in_r²SCAN_eV": 0.04, "of_which_the_change_from_the_perfect_film_eV": 0.54, "shift_with_the_hole_eV": {"r²SCAN": 0.56, "LAK": 0.68, "HSE06": 0.51}}, {"line": "In 3d of atom 32", "is": "a metal with a share of the trapped electrons", "neighbours": "O at 2.20, 2.26, 2.30 and 2.53 Å; nearest metal Zn at 2.80 Å", "from_the_defect_Å": 2.45, "in_the_perfect_film": "O at 2.04, 2.11, 2.15, 2.21 and 2.26 Å; nearest metal In at 3.24 Å", "moved_from_there_Å": 0.82, "s_electrons_gained_in_r²SCAN": 0.16, "initial-state_shift_in_r²SCAN_eV": 0.51, "of_which_the_change_from_the_perfect_film_eV": 0.48, "shift_with_the_hole_eV": {"r²SCAN": -0.04, "LAK": -0.02, "HSE06": -0.13}}], "other_atoms_within_4_Å": {"columns": "the atom (and its neighbours), its distance from the defect in Å, its initial-state shift in r²SCAN, and the change in that from the perfect film, in eV", "rows": ["O 99 (In2Zn, was In3Zn) 1.68 -0.25 -0.55", "In 43 (6 O) 2.69 0.31 0.11", "In 20 (6 O) 2.75 -0.24 -0.08", "In 10 (6 O) 2.75 -0.18 -0.16", "O 130 (In3Zn) 2.75 0.03 0.03", "Zn 57 (5 O) 2.79 0.01 -0.08", "O 116 (InZn3) 2.84 0.10 -0.08", "O 106 (In3Zn) 2.97 0.29 -0.08", "O 167 (In4) 2.99 -0.20 -0.39", "Zn 56 (4 O) 3.23 -0.12 0.03", "O 100 (In4) 3.42 -0.65 -0.06", "In 18 (6 O) 3.53 0.05 0.12", "O 77 (In3Zn) 3.58 -0.06 0.03", "In 24 (5 O, was 6 O) 3.60 0.05 0.43", "Zn 49 (3 O, was 4 O) 3.73 0.63 0.83", "O 157 (In3Zn) 3.75 -0.08 -0.09", "O 144 (In4) 3.78 0.15 -0.11", "O 111 (In4) 3.78 -0.07 0.20", "O 114 (In3, was In3Zn) 3.84 -0.44 -0.10", "O 78 (In3Zn) 3.87 0.38 0.03"]}, "initial-state_shifts_in_r²SCAN_of_the_cell's_95_O_other_than_a_hydroxyl's": {"mean_change_from_the_perfect_film_of_the_12_within_4_Å_eV": -0.1, "greatest_eV": {"here": 0.76, "at_the_same_sites_in_the_perfect_film": 0.73}, "number_over_+0.8_eV": {"here": 0, "at_the_same_sites_in_the_perfect_film": 0}}, "rough_addition_to_the_shifts_beside_the_defect_if_it_were_alone,_with_no_background_or_free_carriers,_as_a_point_charge_in_the_film's_calculated_static_permittivity_eV": -0.18, "mean_seconds_for_one_hole_on_16_vCPUs,_with_the_last_two_starting_from_r²SCAN's_orbitals": {"the start in PBEsol": 244, "r²SCAN": 572, "LAK": 582, "HSE06": 2118}, "run_times": ["r²SCAN ground state, with core levels and field gradients, in VASP, 2 runs (168 to 169 atoms): 785 to 1,150 s each on 16 vCPUs (AMD EPYC).", "single points with a core hole in r²SCAN, then LAK, then HSE06, in VASP, 2 runs (169 atoms): 2,878 to 4,158 s each on 16 vCPUs (AMD EPYC, Intel Xeon).", "LAK ground state, with core levels and field gradients, in VASP (169 atoms): 685 s on 16 vCPUs (Intel Xeon).", "HSE06 ground state, with core levels and field gradients, in VASP (169 atoms): 2,575 s on 16 vCPUs (Intel Xeon)."]}